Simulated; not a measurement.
{"formula": "Ba6Bi3P", "space_group": "P2_1/c", "property": "band gap", "method": {"name": "HSE06, without phonons or spin–orbit coupling, but for the values that name the coupling", "program": "dft", "known_error": "In our tests on 56 compounds of Tl, Pb or Bi, HSE06 without spin–orbit coupling missed the measured gap by 0.5 eV on average, and was usually too wide."}, "notes": ["The change that spin–orbit coupling makes to the gap is from HSE06 made self-consistent with it.", "In our tests on 16 gaps under 4 eV, HSE06 with the coupling was 0.2 eV narrower than measured on average, and it can be 1 eV narrower in an ionic crystal.", "Coordinates of k are in the reciprocal axes of the conventional cell.", "The remaining notes are on the crystal's structure and ground state.", "The ground state's two gaps alone don't show whether spin–orbit coupling has inverted the bands."], "caution": "Some of these results are doubtful; see the notes after them.", "values": {"band_gap_eV": 0.97, "gap_type": "direct", "valence_top_at": "Γ", "conduction_bottom_at": "Γ", "least_direct_gap_eV": 0.97, "band_gap_with_spin_orbit_eV": 0.64, "gap_type_with_spin_orbit": "indirect, but nearly direct", "least_direct_gap_with_spin_orbit_eV": 0.66}, "structure": {"cell": {"a": 8.452, "b": 9.137, "c": 14.662, "beta": 125.08}, "sites": [["Ba", "4e", 0.1306, 0.1784, 0.4348], ["Ba", "4e", 0.2578, 0.6986, 0.4299], ["Ba", "4e", 0.4022, 0.069, 0.2613], ["Bi", "2a", 0, 0, 0], ["Bi", "4e", 0.221, 0.0812, 0.7491], ["P", "2d", 0.5, 0, 0.5]], "relaxed_in": "r²SCAN+rVV10", "starting_structure": "a calculated one from the Alexandria database"}, "ground_state": {"method": "r²SCAN+rVV10", "program": "dft", "energy_above_hull_meV_per_atom": 51, "band_gap_eV": 0.81, "band_gap_with_spin_orbit_eV": 0.54, "magnetic_order": "none"}, "notes_on_the_results": {"notes": ["The valence bands are as high at the zone-boundary point k = (0.5, 0.5, −0.5), to within 0.01 eV.", "In so narrow a gap the coupling may have inverted the bands, which this calculation doesn't check."]}, "run_times": {"this_property": ["HSE06 single point with band energies, 2 runs (20 atoms): 30 s (8 k-points, bands at 4 k-points) and 36 s (12 k-points, bands at 6 k-points) on 32 vCPUs (AMD EPYC).", "HSE06+SOC single point with band energies (20 atoms, 12 k-points, bands at 1 k-point): 2.2 min on 32 vCPUs (AMD EPYC).", "Together these used 1.7 vCPU-hours."]}}